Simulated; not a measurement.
{"title": "GeH₂* → Ge* + H₂(g), bridging neighbouring atoms of two dimers in one row (Ge and Ge) on Si(001)-2×1, with its top layer of Ge", "sort": "elimination from an adsorbed fragment", "process": "epitaxy on Si from the vapour, or its doping, pretreatment or contamination", "equation": "GeH₂* → Ge* + H₂(g)", "surface": "Si(001)-2×1, with its top layer of Ge: rows of dimers, eight to a cell. It is clean but for the reacting site. The site is neighbouring atoms of two dimers in one row (Ge and Ge), which the group bridges. In the equation, * marks a group on the surface.", "series": [{"series": "elimination from an adsorbed fragment, as the reaction changes (crystal: Si; face: (001)-2×1; cover of the other sites: none; top layers: with its top layer of Ge; bridging neighbouring atoms of two dimers in one row (Ge and Ge))", "what_changes": "the reaction", "here": "GeH₂* → Ge* + H₂(g)"}, {"series": "elimination from an adsorbed fragment, as the top layers change (reaction: GeH₂* → Ge* + H₂(g); crystal: Si; face: (001)-2×1; cover of the other sites: none; site: neighbouring atoms of two dimers in one row, bridged)", "what_changes": "the top layers", "here": "with its top layer of Ge, bridging neighbouring atoms of two dimers in one row (Ge and Ge)"}, {"series": "elimination from an adsorbed fragment, as the site changes (reaction: GeH₂* → Ge* + H₂(g); crystal: Si; face: (001)-2×1; cover of the other sites: none; top layers: with its top layer of Ge)", "what_changes": "the site", "here": "bridging neighbouring atoms of two dimers in one row (Ge and Ge)"}, {"series": "elimination from an adsorbed fragment, as the cover of the other sites changes (reaction: GeH₂* → Ge* + H₂(g); crystal: Si; face: (001)-2×1; top layers: with its top layer of Ge; bridging neighbouring atoms of two dimers in one row (Ge and Ge))", "what_changes": "the cover of the other sites", "here": "none"}], "method": {"slab": "The slab has 7 atomic layers, and was built at the bulk's r²SCAN+rVV10 lattice constants. Its lowest two layers are held, as is the underside's ending of H. The top's reconstruction and cover were chosen, and weren't tested against others. For this record DFT relaxed all but the 64 held atoms of the slab's 147 (Ge₁₇Si₉₆H₃₄), in a periodic cell of 15.37 by 15.37 Å at 90° (2.36 nm²) that is 25 Å high.", "dft": "Plane-wave PAW DFT in our DFT code, with a cutoff of 510 eV (around which the plane waves fade out), the single k-point (0.25, 0.25), Gaussian smearing of 0.02 eV and a dipole correction. Each gas is one molecule in a box, at the same cutoff. Structures were converged on r²SCAN+rVV10's own forces, to 0.03 eV/Å unless a doubt says otherwise, by our optimiser, in which a learned potential only chooses the next point. Each energy is then a single point with a search for lower electronic states, magnetic ones included. The values in HSE06-D3(BJ), rev-vdW-DF2 and RPBE are such single points on r²SCAN+rVV10's structures, and not those methods' own minima or saddles. RPBE has no dispersion term, so can put a state that dispersion binds, as it does a large adsorbed molecule, far too high.", "search": "Paths were searched with the potential PET-MAD (PET-MAD-S 1.6, learned from r²SCAN without spin), with D3(BJ) added. From 2 choices of reacting atoms it relaxed 112 poses with the bonds half made, tried to climb from 16 of them to saddles, and drove the bonds from 10 other starts, and found 23 paths, repeats included. 5 of the lowest paths were then tried in DFT. The record gives one that runs downhill from the gas if there is one, and otherwise the lowest, preferring those without side reactions. Each saddle has a negative curvature in DFT, and was followed down on both sides. A lower path, or another reaction altogether, may exist.", "zero_point_terms": "They are harmonic, from the vibrations of 5 atoms at and around the reacting bonds, with all the others held. Each is for r²SCAN+rVV10's own states, and needn't suit a method whose value is between others. "}, "known_errors": ["This sort of step hasn't been checked against measurements. Where 17 of our saddles' energies from the gas were set against experiments, mostly for small molecules on silicon and metals, r²SCAN+rVV10 was off by 0.38 eV on average (70% of their mean size), and too low in 16. On the same structures the error was 0.30 eV (55%) in rev-vdW-DF2, 0.28 eV (51%) in RPBE.", "In 94 random steps of this kind, a second search with two to four times the tries found a path more than 0.1 eV lower, or one with no barrier, in 6, where barriers averaged 1.0 eV. Six slower ones hadn't ended, and neither search can find a mechanism that wasn't among its routes.", "On our structures, mostly of non-metals, VASP's single points repeated 133 of r²SCAN+rVV10's barriers to 0.008 eV on average (1% of their mean size), and 159 reaction energies to 0.012 eV (1%). A finer k-mesh moved such values by under 0.01 eV on average (under 1%), and by 0.17 eV at most.", "Energies are electronic ones, extrapolated to no smearing, with no zero-point, thermal or entropy terms and no spin–orbit coupling. They hold for this slab and coverage, and the slab's size wasn't varied for this case."], "doubts": ["Some of these results are doubtful; see the notes after them."], "reacting_bonds": {"site_and_mechanism": "the group's H leaves with one of its own H atoms", "bonds_to_form": ["H146–H147"], "bonds_to_break": ["Ge145–H146", "Ge145–H147"]}, "outcome": "One saddle was found on the path.", "values": [{"quantity": "barrier", "definition": "The energy of the saddle less that of the surface before the step. The path itself starts 0.52 eV above the latter, and no barrier between those two was calculated.", "eV": {"r²SCAN+rVV10": 1.41, "HSE06-D3(BJ)": 1.41, "rev-vdW-DF2": 1.21, "RPBE": 1.25}, "agreement": "The slab's 3 methods with dispersion span 0.20 eV, or 14% of r²SCAN+rVV10's value.", "zero_point_term_to_add_eV": {"r²SCAN+rVV10": -0.09}}, {"quantity": "reverse barrier", "definition": "The energy of the saddle less that of the path's end.", "eV": {"r²SCAN+rVV10": 0.98, "HSE06-D3(BJ)": 0.98, "rev-vdW-DF2": 1.05, "RPBE": 1.11}, "agreement": "The slab's 3 methods with dispersion span 0.07 eV, or 7% of r²SCAN+rVV10's value.", "zero_point_term_to_add_eV": {"r²SCAN+rVV10": -0.01}}, {"quantity": "reaction energy", "definition": "The energy of the products apart less that of the surface before the step. It's negative where the step releases energy. The surface after was relaxed from this path's end, and may not be in its lowest form.", "eV": {"r²SCAN+rVV10": 0.45, "HSE06-D3(BJ)": 0.47, "rev-vdW-DF2": 0.18, "RPBE": 0.13}, "agreement": "The slab's 3 methods with dispersion agree on the sign, and span 0.29 eV, or 64% of r²SCAN+rVV10's value. RPBE, without dispersion, has the same sign as r²SCAN+rVV10.", "zero_point_term_to_add_eV": {"r²SCAN+rVV10": -0.12}}, {"quantity": "reaction energy before anything leaves", "definition": "The energy of the path's end less that of the surface before the step.", "eV": {"r²SCAN+rVV10": 0.43, "HSE06-D3(BJ)": 0.43, "rev-vdW-DF2": 0.16, "RPBE": 0.15}, "agreement": "The slab's 3 methods with dispersion agree on the sign, and span 0.27 eV, or 63% of r²SCAN+rVV10's value. RPBE, without dispersion, has the same sign as r²SCAN+rVV10.", "zero_point_term_to_add_eV": {"r²SCAN+rVV10": -0.08}}, {"quantity": "desorption energy of what leaves", "definition": "The energy of the products apart less that of the path's end. It includes the surface's relaxation afterwards, and no barrier to it was searched for.", "eV": {"r²SCAN+rVV10": 0.02, "HSE06-D3(BJ)": 0.04, "rev-vdW-DF2": 0.02, "RPBE": -0.01}, "agreement": "The slab's 3 methods with dispersion agree on the sign, and span 0.02 eV.", "zero_point_term_to_add_eV": {"r²SCAN+rVV10": -0.04}}], "rate_constants": {"about": "log₁₀ of rates in s⁻¹ over one saddle at one site, by harmonic transition-state theory. Each takes its method's energies, and r²SCAN+rVV10's quantum vibrations of the atoms that the zero-point terms cover, with those under 50 cm⁻¹ raised to that. The spread is that of the methods with dispersion. It isn't the whole error, since tunnelling, other paths, anharmonic motion and the other atoms' entropy are left out. None is given where a barrier is too low for the theory, or from a molecule that the method binds by under 3kT. They haven't been checked against measurements, and aren't rates of growth or etching.", "tables": [{"of": "From the surface before the step over the saddle.", "rates": [{"celsius": 400, "log10_per_second": {"r²SCAN+rVV10": 3.4, "HSE06-D3(BJ)": 3.4, "rev-vdW-DF2": 4.9, "RPBE": 4.6}, "spread_in_decades": 1.5}, {"celsius": 600, "log10_per_second": {"r²SCAN+rVV10": 5.7, "HSE06-D3(BJ)": 5.7, "rev-vdW-DF2": 6.9, "RPBE": 6.6}, "spread_in_decades": 1.2}, {"celsius": 800, "log10_per_second": {"r²SCAN+rVV10": 7.2, "HSE06-D3(BJ)": 7.2, "rev-vdW-DF2": 8.1, "RPBE": 7.9}, "spread_in_decades": 0.9}, {"celsius": 1000, "log10_per_second": {"r²SCAN+rVV10": 8.2, "HSE06-D3(BJ)": 8.2, "rev-vdW-DF2": 9.0, "RPBE": 8.8}, "spread_in_decades": 0.8}]}]}, "notes": ["A separate search over sites and conformers found no product of this equation alone that lies more than 0.05 eV below this path's."], "states": {"about": "All of these are r²SCAN+rVV10's, unless a key names another method. An atom's number is its place in the cell, and a bonded neighbour is any atom within about 1.3 times the sum of the covalent radii, which at a saddle can be a mere contact. Energies count from the surface before the step, with any arriving gas far away. An imaginary wavenumber is from DFT's curvature along a direction that the optimiser's model gave, so its size is a lower limit. Stiff vibrations are the harmonic ones above 1300 cm⁻¹, of the atoms around the reacting bonds alone. Bader's charges are left out where their basins were doubtful, and on a slab with covalent bonds between like atoms, where their signs can mislead. Löwdin's are on another scale, and are too positive by the electrons that their orbitals miss, as their mean shows. A slab's gap and edges are those of the whole thin slab at its k-points, surface states and underside included, so they aren't the material's own. Those points omit Γ, so they can overstate even the slab's gap, and serve only to compare states. Where a molecule has no bound empty level, its LUMO is a state of its box. The dipole is the whole cell's, and is positive where its positive end is on top.", "in_order": [{"state": "the surface before the step", "is": "a minimum", "energy_eV": 0.0, "lengths_Å": {"H146–H147": 2.49, "Ge145–H146": 1.54, "Ge145–H147": 1.54}, "stiff_vibrations_per_cm": [2037, 2070], "bonded_neighbours_Å": {"Ge145": "H147 1.54, H146 1.54, Ge15 2.51, Ge11 2.52", "H146": "Ge145 1.54", "H147": "Ge145 1.54"}, "loewdin_charges_e": {"Ge145": 0.26, "H146": -0.04, "H147": -0.02, "mean of all atoms": 0.04}, "gap_eV": {"r²SCAN+rVV10": 0.79, "HSE06-D3(BJ)": 1.15}, "band_edges_from_the_vacuum_eV": {"r²SCAN+rVV10": {"highest_filled": -5.21, "lowest_empty": -4.42}, "HSE06-D3(BJ)": {"highest_filled": -5.33, "lowest_empty": -4.17}}, "dipole_e_Å": 0.01}, {"state": "the path's start", "is": "a minimum", "energy_eV": 0.52, "lengths_Å": {"H146–H147": 2.39, "Ge145–H146": 1.58, "Ge145–H147": 1.88}, "other_bonds_since_the_reactants": "Ge15–H147 formed, and Ge15–Ge145 parted"}, {"state": "the saddle", "is": "a saddle", "energy_eV": 1.41, "lengths_Å": {"H146–H147": 1.06, "Ge145–H146": 1.7, "Ge145–H147": 1.78}, "angles_deg": {"Ge145–H146–H147": 76, "Ge145–H147–H146": 68}, "imaginary_wavenumber_per_cm": 940, "stiff_vibrations_per_cm": [1444, 1655], "bonded_neighbours_Å": {"Ge145": "H146 1.70, H147 1.78, Ge11 2.66, Ge15 2.75", "H146": "Ge145 1.70", "H147": "Ge145 1.78"}, "loewdin_charges_e": {"Ge145": 0.13, "H146": 0.04, "H147": 0.12, "mean of all atoms": 0.04}, "gap_eV": {"r²SCAN+rVV10": 0.78, "HSE06-D3(BJ)": 1.15}, "dipole_e_Å": 0.08}, {"state": "the path's end", "is": "a minimum", "energy_eV": 0.43, "lengths_Å": {"H146–H147": 0.74, "Ge145–H146": 3.58, "Ge145–H147": 3.28}, "stiff_vibrations_per_cm": [4402], "bonded_neighbours_Å": {"Ge145": "Ge15 2.47, Ge11 2.56, Si27 2.50", "H146": "H147 0.74", "H147": "H146 0.74"}, "loewdin_charges_e": {"Ge145": 0.07, "H146": 0.05, "H147": 0.03, "mean of all atoms": 0.04}, "gap_eV": {"r²SCAN+rVV10": 0.69, "HSE06-D3(BJ)": 1.05}, "dipole_e_Å": -0.02, "other_bonds_since_the_reactants": "Si27–Ge145 formed"}, {"state": "the surface after the step", "is": "a minimum", "bonded_neighbours_Å": {"Ge145": "Ge15 2.47, Ge11 2.57, Si27 2.49"}, "loewdin_charges_e": {"Ge145": 0.07, "mean of all atoms": 0.04}, "gap_eV": {"r²SCAN+rVV10": 0.7, "HSE06-D3(BJ)": 1.05}, "band_edges_from_the_vacuum_eV": {"r²SCAN+rVV10": {"highest_filled": -5.15, "lowest_empty": -4.45}, "HSE06-D3(BJ)": {"highest_filled": -5.25, "lowest_empty": -4.2}}, "dipole_e_Å": -0.04, "other_bonds_since_the_reactants": "Si27–Ge145 formed"}, {"state": "the leaving gas", "is": "a molecule of H₂", "lengths_Å": {"H146–H147": 0.74}, "stiff_vibrations_per_cm": [4430], "bonded_neighbours_Å": {"H146": "H147 0.74", "H147": "H146 0.74"}, "loewdin_charges_e": {"H146": 0.04, "H147": 0.04, "mean of all atoms": 0.04}, "homo_lumo_gap_eV": {"r²SCAN+rVV10": 10.91, "HSE06-D3(BJ)": 11.49}}]}, "structures": {"about": "Positions in Å of the reacting groups and the atoms that hold them, with the vacuum along +z. The slab is periodic in its plane, so two bonded atoms may be printed a cell apart. The minima and saddles are r²SCAN+rVV10's.", "the path's start": "Ge11 8.29 7.81 15.12; Ge15 8.48 11.44 14.91; Si27 7.82 9.59 13.57; Ge145 7.33 9.25 17.01; H146 8.75 9.36 17.70; H147 7.67 10.96 16.29", "the saddle": "Ge11 8.26 7.85 15.10; Ge15 8.41 11.38 14.98; Si27 7.86 9.60 13.51; Ge145 7.06 9.65 16.64; H146 8.38 9.95 17.68; H147 8.58 10.57 16.84", "the path's end": "Ge11 8.32 7.76 15.21; Ge15 8.52 11.45 15.07; Si27 7.73 9.55 13.58; Ge145 6.93 9.78 15.94; H146 6.94 9.76 19.52; H147 7.50 10.09 19.16"}, "notes_on_the_results": {"doubts": ["As relaxed, the path's start differs from the surface as it was built and described: it has lost 1 Ge–Ge bond.", "The search met a form of the surface 0.21 eV below the one that it began from, and energies count from the lower. A state that doesn't share that form may be too high by about as much.", "The path's start lies 0.52 eV above the surface before the step. No path up to it was converged, so a higher saddle may lie there.", "By the path's start, Ge15–Ge145 parted too. The equation doesn't show that, and the energies include it."]}, "run_times": ["relaxations with the learned potential PET-MAD and D3(BJ) (147 atoms): 46 s on 8 vCPUs (AMD EPYC).", "r²SCAN+rVV10 relaxation in our DFT code, with the learned potential PET-MAD choosing the steps, 6 runs (145 to 147 atoms): 50 to 429 s each on 16 vCPUs (AMD EPYC).", "r²SCAN+rVV10 single point in our DFT code, with a search for lower electronic states, 10 runs (145 to 147 atoms): 113 to 378 s each on 16 vCPUs (AMD EPYC, Intel Xeon).", "search for the step's paths with the learned potential PET-MAD and D3(BJ) (147 atoms): 2,621 s on 16 vCPUs (Intel Xeon).", "r²SCAN+rVV10 search for saddles and their ends in our DFT code, with the learned potential PET-MAD choosing the steps (147 atoms): 5,861 s on 16 vCPUs (Intel Xeon).", "search for the lowest product with the learned potential PET-MAD and D3(BJ) (147 atoms): 107 s on 16 vCPUs (Intel Xeon).", "r²SCAN+rVV10 relaxation of a molecule in our DFT code, with the learned potential PET-MAD choosing the steps (2 atoms): 13 s on 8 vCPUs (AMD EPYC).", "r²SCAN+rVV10 single point of a molecule in our DFT code, with a search for lower electronic states (2 atoms): 13 s on 8 vCPUs (AMD EPYC).", "rev-vdW-DF2 single point of a molecule in our DFT code, with a search for lower electronic states (2 atoms): 10 s on 8 vCPUs (AMD EPYC).", "RPBE single point of a molecule in our DFT code, with a search for lower electronic states (2 atoms): 6 s on 8 vCPUs (AMD EPYC).", "HSE06-D3(BJ) single point of a molecule in our DFT code, with a search for lower electronic states (2 atoms): 9 s on 8 vCPUs (AMD EPYC).", "rev-vdW-DF2 single point in our DFT code, with a search for lower electronic states (147 atoms): 66 s on 16 vCPUs (AMD EPYC).", "RPBE single point in our DFT code, with a search for lower electronic states (147 atoms): 78 s on 16 vCPUs (AMD EPYC).", "HSE06-D3(BJ) single point in our DFT code, with a search for lower electronic states (147 atoms): 24 s on one H100.", "rev-vdW-DF2 single points on 3 structures in our DFT code, with a search for lower electronic states (147 atoms): 269 s on 16 vCPUs (AMD EPYC).", "RPBE single points on 3 structures in our DFT code, with a search for lower electronic states (147 atoms): 188 s on 16 vCPUs (AMD EPYC).", "HSE06-D3(BJ) single points on 3 structures in our DFT code, with a search for lower electronic states (147 atoms): 64 s on one H100.", "r²SCAN+rVV10 force constants by finite differences in our DFT code, 4 runs (145 to 147 atoms): 216 to 589 s each on 16 vCPUs (AMD EPYC).", "r²SCAN+rVV10 force constants by finite differences in our DFT code (2 atoms): 21 s on 8 vCPUs (AMD EPYC)."]}